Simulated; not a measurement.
{"material": "P-3m1 SiTe₂(01-11) on Fm-3m NbN(100)", "family": "joints between two conductors", "design": {"substrate": "NbN", "film": "SiTe2", "fit": 1}, "method": "One abrupt interface between two stoichiometric slabs in vacuum, at 0 K, with the film strained to the substrate. Indices are on the axes of each space group's standard setting. Each crystal was relaxed beforehand in r²SCAN+rVV10 in VASP. The learned potential PET-MAD ranked its faces and endings, and with D3 chose the arrangement, and but for magnetic metals and some other magnets set the film's thinning and inner displacements and each slab's far face, which DFT holds as they are. r²SCAN+rVV10 in our DFT code (PAW, 480 eV, dipole correction) relaxed up to 6 Å on each side of the interface, and the same atoms of each slab alone, for up to three pairs of endings. The values are those of the pair with the highest work of separation less the cost of its two cuts, which is the potential's less what the bare slabs gain in DFT.", "check_against_measurements": {"summary": "The works were compared with published values for 30 pairs. The 6 pairs of solid elements, whose values rest on estimated surface energies, were 0.27 J/m² off (root mean square), but the 24 of a metal on a carbide, nitride or boride, mostly measured as liquid drops and then raised by 28% (the median by which the solid metals' calculated surface energies exceed their liquids' measured surface tensions), were 1.3 J/m² too high on average, and their differences hardly beat predicting none (1.15 against 1.26 J/m²). The work functions of 41 faces, nearly all of elements, were 0.31 eV off, and 0.11 eV too low on average. Works between other compounds, and the distance, are unchecked. About a fifth of the library was added after this comparison: most of its magnets, ordered alloys and semimetals, every crystal of over 24 atoms, and those with Pr, Nd or a noble gas.", "properties": {"work of separation": {"bar": "missed, with an error in a change of 1.18 J/m², against a bar of 0.45 and 1.44 for predicting no change", "least_change_taken_as_resolved": "1.45 J/m²"}, "contact potential": {"bar": "missed, with an error in a change of 0.41 eV, against a bar of 0.30 and 0.82 for predicting no change", "least_change_taken_as_resolved": "0.45 eV"}}}, "warnings": ["Nothing tests how far the two crystals would react in time, or whether this interface could be grown. Other faces, endings or oxygen contents can give very different values."], "caution": "Some of these results are doubtful; see the notes after them.", "substrate": {"formula": "NbN", "space_group": "Fm-3m", "lattice_lengths_A": [4.404, 4.404, 4.404], "face": "(100)", "cells_in_the_ending": 1, "outer_planes_before_relaxing": "NbN, NbN at 2.2 Å", "on_the_relaxed_bare_face": "each element's outermost atom lies at a depth of 0.0 Å for N and 0.4 Å for Nb", "bare_work_function_eV": 3.16}, "film": {"formula": "SiTe2", "space_group": "P-3m1", "lattice_lengths_A": [3.786, 3.786, 6.783], "face": "(01-11)", "cells_in_the_ending": 1, "outer_planes_before_relaxing": "SiTe, Te at 0.6 Å, SiTe at 3.1 Å", "on_the_relaxed_bare_face": "each element's outermost atom lies at a depth of 0.0 Å for Te and 1.3 Å for Si", "note": "The lattice lengths are the unstrained crystal's, and the bare levels the strained film's.", "bare_work_function_eV": 5.19}, "fit": "3 cells of SiTe₂(01-11) on 9 of NbN(100), with [1-101] along [011], in 87.3 Å² and 144 atoms; the film is strained by +4.7% and −2.5% in the plane and +0.0% along its normal", "values": {"work_of_separation_J_per_m2": 1.37, "shortest_distance_across_A": 2.66, "contact_potential_eV": 2.03}, "standard_errors": {}, "definitions": {"work_of_separation_J_per_m2": "The energy to part the interface into two relaxed slabs, with the film still strained.", "shortest_distance_across_A": "The shortest distance between an atom of the substrate and one of the film.", "contact_potential_eV": "The film's work function less the substrate's, on the bare faces that join."}, "search": ["the learned potential PET-MAD, with D3's dispersion, relaxed 32 placings, and has a work of separation of 1.27 J/m² for this one", "NbN ends, before relaxing and in one cell of its face, in NbN, NbN at 2.2 Å", "SiTe₂ ends, before relaxing and in one cell of its face, in SiTe, Te at 0.6 Å, SiTe at 3.1 Å"], "other_endings": [], "bonding": "shortest distance across 2.66 Å (Si–Nb, the film's atom first); contacts within 1.17 times their covalent radii and 0.7 Å of both atoms' shortest: Si–Nb 3.4 per nm² at 2.66–2.84 Å, Te–Nb 9.2 per nm² at 2.82–3.00 Å", "structure": {"cell_A": [[-9.343, 0.0, 0.0], [-3.114, -9.343, 0.0], [0.0, 0.0, 38.4]], "symbols": "Nb N Nb N Nb N Nb N Nb N Nb N Nb N Nb N Nb N Nb N Nb N Nb N Nb N Nb N Nb N Nb N Nb N Nb N Nb N Nb N Nb N Nb N Nb N Nb N Nb N Nb N Nb N Nb N Nb N Nb N Nb N Nb N Nb N Nb N Nb N Nb N Nb N Nb N Nb N Nb N Nb N Nb N Nb N Nb N Nb N Nb N Nb N Nb N Nb N Nb N Nb N Nb N Nb N Nb N Te Si Te Te Si Te Te Si Te Te Si Te Te Si Te Te Si Te Te Si Te Te Si Te Te Si Te Te Si Te Te Si Te Te Si Te", "substrate_atoms": 108, "positions_from_the_learned_potential_A": [[-7.78, -4.67, 7.7], [-9.34, -6.23, 7.42], [-9.34, -6.23, 9.62], [-7.78, -4.67, 9.81], [-7.79, -4.67, 11.97], [-9.34, -6.23, 11.97], [-9.32, -6.1, 14.12], [-7.66, -4.8, 14.23], [-7.86, -4.69, 16.49], [-9.34, -6.32, 16.3], [-9.21, -6.29, 18.52], [-7.76, -4.72, 18.66], [-7.78, -1.56, 7.7], [-9.34, -3.11, 7.42], [-9.34, -3.11, 9.62], [-7.78, -1.56, 9.81], [-7.79, -1.56, 11.97], [-9.34, -3.11, 11.97], [-9.29, -3.32, 14.14], [-7.76, -1.73, 14.15], [-7.74, -1.44, 16.36], [-9.26, -3.0, 16.32], [-9.44, -3.23, 18.48], [-7.75, -1.6, 18.51], [-4.67, -4.67, 7.7], [-6.22, -6.23, 7.42], [-6.23, -6.23, 9.62], [-4.67, -4.67, 9.81], [-4.67, -4.67, 11.97], [-6.23, -6.23, 11.97], [-6.04, -6.26, 14.14], [-4.55, -4.62, 14.22], [-4.65, -4.82, 16.46], [-6.32, -6.25, 16.34], [-6.11, -6.27, 18.55], [-4.57, -4.64, 18.62], [-4.67, -1.56, 7.7], [-6.22, -3.11, 7.42], [-6.23, -3.11, 9.62], [-4.67, -1.56, 9.81], [-4.67, -1.56, 11.97], [-6.23, -3.11, 11.97], [-6.2, -3.27, 14.08], [-4.82, -1.58, 14.15], [-4.47, -1.62, 16.36], [-6.19, -3.15, 16.33], [-6.24, -3.22, 18.5], [-4.67, -1.69, 18.51], [-7.78, -7.79, 7.7], [-9.34, -9.34, 7.42], [-9.34, -9.34, 9.62], [-7.78, -7.78, 9.81], [-7.79, -7.79, 11.97], [-6.23, 0.0, 11.97], [-6.35, -0.01, 14.17], [-7.75, -7.82, 14.16], [-7.78, -7.82, 16.5], [-6.07, -0.09, 16.37], [-9.31, -9.31, 18.52], [-7.68, -7.85, 18.68], [-10.89, -4.67, 7.7], [-3.11, -6.23, 7.42], [-3.11, -6.23, 9.62], [-10.9, -4.67, 9.81], [-10.9, -4.67, 11.97], [-3.11, -6.23, 11.97], [-3.23, -6.32, 14.14], [-1.7, -4.7, 14.13], [-10.78, -4.63, 16.34], [-2.94, -6.26, 16.36], [-3.14, -6.23, 18.51], [-1.6, -4.71, 18.49], [-1.55, -1.56, 7.7], [-3.11, -3.11, 7.42], [-3.11, -3.11, 9.62], [-1.56, -1.56, 9.81], [-1.56, -1.56, 11.97], [-3.11, -3.11, 11.97], [-3.09, -2.97, 14.17], [-1.34, -1.59, 14.12], [-1.66, -1.65, 16.31], [-3.1, -3.27, 16.38], [-3.11, -3.1, 19.27], [-1.54, -1.64, 18.47], [-4.67, -7.79, 7.7], [-6.22, -9.34, 7.42], [-6.23, -9.34, 9.62], [-4.67, -7.78, 9.81], [-4.67, -7.79, 11.97], [-3.11, 0.0, 11.97], [-3.1, -0.21, 14.15], [-4.67, -8.01, 14.16], [-4.64, -7.67, 16.4], [-6.16, -9.28, 16.31], [-3.12, -0.16, 18.49], [-4.63, -7.89, 18.57], [-10.89, -7.79, 7.7], [-12.45, -9.34, 7.42], [-12.46, -9.34, 9.62], [-10.9, -7.78, 9.81], [-10.9, -7.79, 11.97], [-9.34, 0.0, 11.97], [-12.26, -9.34, 14.16], [-10.85, -7.65, 14.18], [-10.83, -7.96, 16.39], [-0.1, -0.03, 16.33], [-12.29, -9.32, 18.47], [-10.83, -7.78, 18.57], [-1.97, -4.5, 30.98], [-1.94, -2.22, 29.89], [-8.92, -1.36, 30.07], [-2.28, -1.74, 27.43], [-8.96, -1.77, 27.32], [-11.54, -8.57, 27.1], [-9.26, -2.18, 24.62], [-11.91, -8.88, 24.52], [-4.01, -3.23, 23.96], [-12.2, -9.26, 21.36], [-2.75, -6.68, 21.25], [-10.38, -3.42, 21.26], [-4.05, -1.38, 30.98], [-7.13, -8.45, 29.89], [-4.77, -7.59, 30.07], [-7.48, -7.97, 27.43], [-4.81, -8.0, 27.32], [-4.27, -5.45, 27.1], [-5.21, -8.51, 24.65], [-4.75, -5.81, 24.59], [-9.19, -9.24, 23.86], [-5.49, -6.22, 21.45], [-4.47, -3.72, 21.45], [-3.26, -0.88, 21.23], [-9.24, -7.61, 30.98], [-9.2, -5.34, 29.89], [-6.84, -4.47, 30.07], [-9.55, -4.85, 27.43], [-6.89, -4.89, 27.32], [-6.35, -2.34, 27.1], [-7.29, -5.31, 24.64], [-6.64, -2.58, 24.51], [-2.28, -6.23, 23.82], [-6.86, -2.87, 21.38], [-6.42, -0.3, 21.32], [-9.32, -6.19, 21.29]], "relaxed_positions_A": [[-7.78, -4.67, 7.7], [-9.34, -6.23, 7.42], [-9.34, -6.23, 9.62], [-7.78, -4.67, 9.81], [-7.79, -4.67, 11.97], [-9.34, -6.23, 11.97], [-9.33, -6.05, 14.14], [-7.67, -4.74, 14.25], [-7.89, -4.65, 16.53], [-9.41, -6.28, 16.32], [-9.19, -6.27, 18.55], [-7.75, -4.73, 18.72], [-7.78, -1.56, 7.7], [-9.34, -3.11, 7.42], [-9.34, -3.11, 9.62], [-7.78, -1.56, 9.81], [-7.79, -1.56, 11.97], [-9.34, -3.11, 11.97], [-9.36, -3.3, 14.12], [-7.84, -1.67, 14.18], [-7.74, -1.43, 16.42], [-9.31, -3.01, 16.28], [-9.5, -3.22, 18.45], [-7.86, -1.58, 18.56], [-4.67, -4.67, 7.7], [-6.22, -6.23, 7.42], [-6.23, -6.23, 9.62], [-4.67, -4.67, 9.81], [-4.67, -4.67, 11.97], [-6.23, -6.23, 11.97], [-6.08, -6.29, 14.18], [-4.65, -4.61, 14.22], [-4.7, -4.81, 16.49], [-6.36, -6.24, 16.34], [-6.08, -6.33, 18.56], [-4.64, -4.62, 18.64], [-4.67, -1.56, 7.7], [-6.22, -3.11, 7.42], [-6.23, -3.11, 9.62], [-4.67, -1.56, 9.81], [-4.67, -1.56, 11.97], [-6.23, -3.11, 11.97], [-6.28, -3.17, 14.1], [-4.83, -1.58, 14.17], [-4.54, -1.63, 16.39], [-6.22, -3.13, 16.34], [-6.37, -3.15, 18.51], [-4.72, -1.69, 18.54], [-7.78, -7.79, 7.7], [-9.34, -9.34, 7.42], [-9.34, -9.34, 9.62], [-7.78, -7.78, 9.81], [-7.79, -7.79, 11.97], [-6.23, 0.0, 11.97], [-6.36, 0.03, 14.13], [-7.79, -7.78, 14.17], [-7.84, -7.8, 16.5], [-6.12, -0.05, 16.32], [-9.33, -9.32, 18.52], [-7.71, -7.82, 18.72], [-10.89, -4.67, 7.7], [-3.11, -6.23, 7.42], [-3.11, -6.23, 9.62], [-10.9, -4.67, 9.81], [-10.9, -4.67, 11.97], [-3.11, -6.23, 11.97], [-3.29, -6.31, 14.12], [-1.73, -4.71, 14.15], [-10.88, -4.61, 16.37], [-3.03, -6.26, 16.33], [-3.09, -6.17, 18.5], [-1.64, -4.67, 18.54], [-1.55, -1.56, 7.7], [-3.11, -3.11, 7.42], [-3.11, -3.11, 9.62], [-1.56, -1.56, 9.81], [-1.56, -1.56, 11.97], [-3.11, -3.11, 11.97], [-3.13, -3.01, 14.22], [-1.42, -1.58, 14.11], [-1.69, -1.67, 16.3], [-3.17, -3.25, 16.48], [-3.19, -3.13, 19.28], [-1.64, -1.63, 18.43], [-4.67, -7.79, 7.7], [-6.22, -9.34, 7.42], [-6.23, -9.34, 9.62], [-4.67, -7.78, 9.81], [-4.67, -7.79, 11.97], [-3.11, 0.0, 11.97], [-3.16, -0.18, 14.13], [-4.71, -8.0, 14.16], [-4.69, -7.71, 16.4], [-6.2, -9.29, 16.3], [-3.22, -0.15, 18.5], [-4.63, -7.87, 18.58], [-10.89, -7.79, 7.7], [-12.45, -9.34, 7.42], [-12.46, -9.34, 9.62], [-10.9, -7.78, 9.81], [-10.9, -7.79, 11.97], [-9.34, 0.0, 11.97], [-12.3, -9.33, 14.18], [-10.88, -7.63, 14.17], [-10.92, -7.94, 16.4], [-0.14, -0.06, 16.31], [-12.38, -9.28, 18.46], [-10.86, -7.77, 18.58], [-1.94, -4.68, 31.02], [-1.91, -2.4, 29.93], [-8.89, -1.54, 30.11], [-2.26, -1.92, 27.47], [-8.94, -1.95, 27.37], [-11.52, -8.75, 27.14], [-9.27, -2.26, 24.67], [-11.9, -8.97, 24.52], [-4.04, -3.34, 23.97], [-12.18, -9.22, 21.39], [-2.66, -6.64, 21.27], [-10.46, -3.34, 21.29], [-4.02, -1.56, 31.02], [-7.1, -8.63, 29.93], [-4.74, -7.77, 30.11], [-7.45, -8.15, 27.47], [-4.79, -8.18, 27.37], [-4.25, -5.63, 27.14], [-5.23, -8.6, 24.7], [-4.8, -5.93, 24.62], [-9.22, -9.28, 23.87], [-5.55, -6.28, 21.46], [-4.53, -3.85, 21.47], [-3.22, -0.96, 21.27], [-9.21, -7.79, 31.02], [-9.18, -5.52, 29.93], [-6.82, -4.66, 30.11], [-9.53, -5.03, 27.47], [-6.86, -5.07, 27.37], [-6.33, -2.52, 27.14], [-7.34, -5.36, 24.69], [-6.66, -2.71, 24.5], [-2.33, -6.29, 23.86], [-6.88, -2.89, 21.41], [-6.45, -0.33, 21.32], [-9.32, -6.11, 21.36]], "largest_force_eV_per_A": 0.083}, "notes_on_the_results": {"warnings": ["Alone, the slab of SiTe₂ has rearranged, moving an atom of Te by 2.6 Å. Its bare levels are that slab's, and the work is measured against it.", "In the joined cell, through much of the slab of SiTe₂, some distances between neighbours have changed by about 0.3 Å beyond any strain, so it may no longer have the structure that is named."]}, "run_times": ["structure search with the learned potential PET-MAD and D3 (144 atoms): 254 s on 16 vCPUs (AMD EPYC).", "r²SCAN+rVV10 relaxation of a slab in our DFT code, 3 runs (36 to 144 atoms): 71 to 901 s each on 16 vCPUs (Intel Xeon).", "r²SCAN+rVV10 single point of a slab in our DFT code, 3 runs (36 to 144 atoms): 39 to 432 s each on 16 vCPUs (Intel Xeon)."]}